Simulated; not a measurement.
{"formula": "LaFe2GeP", "space_group": "I4mm", "property": "altermagnetism and spin splitting", "method": {"name": "r²SCAN", "program": "dft", "known_error": "Its classing of a given order agreed with a second analysis for all 137 antiferromagnets in our tests, so it is as sure as the calculated order and structure."}, "notes": ["In the calculated order, spins are opposed in half of the Fe–Fe pairs at 2.85 Å and in all at 4.03 Å. The real crystal's pattern can be another.", "The remaining notes are on the crystal's structure and ground state.", "r²SCAN puts the magnetic metals Cr, Fe and Co too low in energy beside many of their compounds, so one that has been made can seem unstable, most of all where that element is among its competing phases.", "r²SCAN can give a metal moments that are too large, or that the real one lacks, and can choose the wrong order."], "caution": "The crystal's structure or ground state is in some doubt; see the notes after the results.", "values": {"is_altermagnet": false, "largest_spin_moment_within_a_sphere_μB": 2.43, "best_other_order_less_best_altermagnet_meV_per_magnetic_atom": -146}, "structure": {"cell": {"a": 4.027, "c": 10.695}, "sites": [["La", "2a", 0, 0, 0], ["Fe", "4b", 0, 0.5, 0.2374], ["Ge", "2a", 0, 0, 0.3619], ["P", "2a", 0, 0, 0.6341]], "relaxed_in": "r²SCAN", "starting_structure": "a calculated one, made by putting other elements into a structure from the Materials Project or the Crystallography Open Database and relaxing it with the learned potential PET-OMat"}, "ground_state": {"method": "r²SCAN", "program": "dft", "energy_above_hull_meV_per_atom": 110, "magnetic_order": "antiferromagnetic"}, "notes_on_the_results": {"notes": ["It isn't an altermagnet, since a translation takes one spin's atoms to the other's, which makes the two spins' bands the same at every k-point. Of the orders that were searched, the best altermagnet lies 146 meV per Fe higher. That compares the best order of each sort on the structure and k-points of the search's rougher runs, and so leaves out what each gains by relaxing.", "The remaining notes are on the crystal's structure and ground state.", "In its magnetic order, a distortion strains the crystal by up to 1.4%, which is averaged out in the structure that is given."]}}